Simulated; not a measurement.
{"formula": "Rb2Ce3O6", "space_group": "C2/m", "property": "a calculation that gave no result", "of": {"calculation": "the phonons' Boltzmann equation", "settings": {"functional": "r2SCAN+U", "temperature": 300, "grain": 100}}, "method": {"name": "the phonons' Boltzmann equation, for the crystal as relaxed in r²SCAN+U (U = 1 eV on Ce)", "program": "dft"}, "notes": ["The remaining notes are on the crystal's structure and ground state.", "r²SCAN+U can choose the wrong magnetic order, or give one to a crystal that really has none."], "caution": "The crystal's structure or ground state is in some doubt; see the notes after the results.", "structure": {"cell": {"a": 6.286, "b": 10.877, "c": 6.919, "beta": 107.5}, "sites": [["Rb", "4g", 0, 0.1673, 0], ["Ce", "2c", 0, 0, 0.5], ["Ce", "4h", 0, 0.3345, 0.5], ["O", "4i", 0.2695, 0, 0.3342], ["O", "8j", 0.2173, 0.1712, 0.6665]], "relaxed_in": "r²SCAN+U (U = 1 eV on Ce)", "starting_structure": "a calculated one from the Alexandria database"}, "ground_state": {"method": "r²SCAN+U", "program": "dft", "energy_above_hull_meV_per_atom": 32, "magnetic_order": "ferromagnetic", "kind_of_order_is_decided_in_this_method": false}, "notes_on_the_results": {"notes": ["It was stopped before it finished.", "The remaining notes are on the crystal's structure and ground state.", "One compound that might be among its lowest competing phases, Ce₁₆O₂₇ (from the Materials Project, space group P1, with 86 atoms in its primitive cell), went uncalculated, so the energy above the hull may be too low.", "The magnetic order is undecided, since the lowest states are too close to rank with confidence.", "The crystal comes out as a metal with its U, which suits insulators: a U favours moments, and an order of charges or orbitals that would open a gap can be missed."]}, "run_times": {"this_calculation": ["Drawing of randomly displaced supercells: 2 s on 4 vCPUs (AMD EPYC).", "r²SCAN+U single point, with its SCF unconverged, 51 runs (spin-polarised): from 7.7 min (33 atoms, 24 k-points) to 71 min (55 atoms, 48 k-points) on 16 vCPUs, summing to 19 h.", "r²SCAN+U single point, 91 runs (spin-polarised): from 4.5 min (33 atoms, 36 k-points) to 75 min (55 atoms, 48 k-points) on 16 vCPUs, summing to 33 h.", "r²SCAN+U single point, 35 runs (spin-polarised): from 28 min (55 atoms, 16 k-points) to 1.8 h (55 atoms, 48 k-points) on 32 vCPUs (Intel Xeon), summing to 26 h.", "r²SCAN+U single point, stopped by an error, 2 runs (44 atoms, 32 k-points, spin-polarised): 13 to 22 min each on 16 vCPUs (Intel Xeon).", "Together these used 1674 vCPU-hours."]}}